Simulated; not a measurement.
{"formula": "Y5CuAl4", "space_group": "P4/mmm", "property": "electric field gradients and quadrupole couplings", "method": {"name": "r²SCAN", "program": "dft", "known_error": "In our tests on 74 crystals, 83 quadrupole couplings of various elements lay typically 10% from the measured ones, and within 25% four times in five, though small ones can be far off."}, "notes": ["The gradients are for atoms at rest. Vzz is the tensor's principal value of largest size. A coupling is the size of eQVzz/h, for the isotope's tabulated quadrupole moment Q (Stone, IAEA, INDC(NDS)-0833, 2021). A site's number counts its element's sites in the structure's order."], "caution": "Some of these results are doubtful; see the notes after them.", "values": {"sites": {"Y1": {"Vzz_1e21_V_per_m2": 0.04}, "Y2": {"Vzz_1e21_V_per_m2": -0.36, "asymmetry": 0.0}, "Y3": {"Vzz_1e21_V_per_m2": 0.85, "asymmetry": 0.0}, "Cu": {"Vzz_1e21_V_per_m2": -0.56, "asymmetry": 0.0, "Vzz_axis": "along c", "isotope": "63Cu", "quadrupole_coupling_size_MHz": 2.96, "highest_NQR_line_MHz": 1.48}, "Al1": {"Vzz_1e21_V_per_m2": -0.17, "asymmetry": 0.0, "isotope": "27Al", "quadrupole_coupling_size_MHz": 0.603, "highest_NQR_line_MHz": 0.181}, "Al2": {"Vzz_1e21_V_per_m2": -0.65, "asymmetry": 0.0, "isotope": "27Al", "quadrupole_coupling_size_MHz": 2.3, "highest_NQR_line_MHz": 0.691}}}, "structure": {"cell": {"a": 3.552, "c": 18.19}, "sites": [["Y", "1a", 0, 0, 0], ["Y", "2g", 0, 0, 0.2028], ["Y", "2g", 0, 0, 0.407], ["Cu", "1d", 0.5, 0.5, 0.5], ["Al", "2h", 0.5, 0.5, 0.101], ["Al", "2h", 0.5, 0.5, 0.3047]], "relaxed_in": "r²SCAN", "starting_structure": "a calculated one from the Alexandria database"}, "ground_state": {"method": "r²SCAN", "program": "dft", "energy_above_hull_meV_per_atom": 53, "magnetic_order": "none"}, "notes_on_the_results": {"notes": ["At Cu, a coarser mesh of k-points changes the gradient by 9%.", "By Löwdin's projections, Cu's d orbitals hold 9.70 electrons, and dxy + dx²−y² − (dxz + dyz)/2 − dz² is −0.02, with z along the axis of Vzz. These counts move charge from anions to cations, so they compare only between sites with like neighbours, and to about 0.03 electron. A positive imbalance makes Vzz more positive, but uneven p orbitals, which aren't counted, often outweigh it.", "At Y1, Y2, Y3, Al1 and Al2, a coarser mesh of k-points may change the gradient by up to a quarter, or by 0.04 × 10²¹ V/m² where it is small.", "At Y1 the asymmetry comes out as 0.00. Only Vzz is given as a value, and it shows only that the gradient is near zero, since in a metal so small a one may be mostly the k-mesh's noise."]}, "run_times": {"this_property": ["r²SCAN single point with electric field gradients (10 atoms, 1,734 k-points): 15 s on 16 vCPUs (AMD EPYC).", "r²SCAN single point with electric field gradients (10 atoms, 800 k-points): 24 s on 4 vCPUs (AMD EPYC).", "r²SCAN single point (10 atoms, 392 k-points): 22 s on 4 vCPUs (AMD EPYC).", "Together these used 7.1 vCPU-minutes."]}}